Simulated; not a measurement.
{"formula": "Mg4PdZn2", "space_group": "R-3m", "property": "relaxed structure and formation energy", "method": {"name": "r²SCAN", "program": "dft", "known_error": "On alloys and other crystals with few anions or none in our tests, it missed measured formation enthalpies by 0.05 eV per atom and volumes by 1.5% on average. Its competing phases and elements may have used any of our builds. Put on one zero, their energies agreed within 0.13 meV per atom in nine of ten, but about one magnetic run in fifty ended in another state."}, "notes": ["A learned potential took the relaxation's first steps, and DFT finished it. No distortion of lower symmetry was looked for, except any that an order of spins or orbitals brings, so the crystal may be unstable against one.", "The hull is built from a list of measured and predicted phases of these elements, in the same method. Most of those were relaxed by a learned potential and then loosely by DFT, which in a few left the potential's cell as it was.", "In our tests the cohesive energies of 22 transition metals missed by 0.4 eV per atom on average, and a compound carries its elements' errors in proportion.", "The states at the Fermi level are averaged over about 0.1 eV.", "A label such as Mg1 counts that element's sites, in the structure's order.", "The formation energy is relative to hcp Mg, fcc Pd (ferromagnetic in r²SCAN, unlike the real metal; the moments lower that metal by about 10 meV per Pd atom) and hcp Zn.", "Our list of phases has no other structure of this formula, so none was compared."], "structure": {"cell": {"a": 4.535, "c": 21.767}, "sites": [["Mg", "6c", 0, 0, 0.1266], ["Mg", "6c", 0, 0, 0.3768], ["Pd", "3a", 0, 0, 0], ["Zn", "6c", 0, 0, 0.2533]], "relaxed_in": "r²SCAN", "before_relaxation": {"source": "a calculated one from the Alexandria database", "space_group": "R-3m", "cell": {"a": 4.576, "c": 21.935}, "sites": [["Mg", "6c", 0, 0, 0.1268], ["Mg", "6c", 0, 0, 0.3767], ["Pd", "3a", 0, 0, 0], ["Zn", "6c", 0, 0, 0.2529]]}}, "values": {"formation_energy_eV_per_atom": -0.246, "energy_above_hull_meV_per_atom": 72, "cohesive_energy_eV_per_atom": 2.23, "band_gap_eV": 0.0, "states_at_fermi_level_per_eV_per_atom": 0.31, "unenhanced_sommerfeld_coefficient_mJ_per_K2_per_mol_of_atoms": 0.72, "density_g_per_cm3": 4.3, "volume_Å3_per_atom": 18.46, "magnetic_order": "none", "dimensions_of_bonding": 3, "is_polar": false, "nearest_neighbours_Å": {"Mg–Zn": 2.69, "Mg–Pd": 2.76}, "neighbours": {"Mg1": "1 Pd at 2.76 Å, 4 Zn (1 at 2.76 and 3 at 2.81 Å) and 6 Mg (3 at 3.15 and 3 at 3.18 Å)", "Mg2": "4 Zn (1 at 2.69 and 3 at 2.74 Å), 3 Pd at 2.78 Å and 6 Mg (3 at 3.18 and 3 at 3.23 Å)", "Pd": "8 Mg (2 at 2.76 and 6 at 2.78 Å) and 6 Zn at 3.14 Å", "Zn": "8 Mg at 2.69 to 2.81 Å and 3 Pd at 3.14 Å"}, "lowest_mixture_of_other_formulas": [{"formula": "Mg4PdZn", "space_group": "I422", "share_of_atoms": 0.429, "formation_energy_eV_per_atom": -0.331, "structure_is_from": "Alexandria"}, {"formula": "Mg2PdZn3", "space_group": "R-3m", "share_of_atoms": 0.286, "formation_energy_eV_per_atom": -0.409, "structure_is_from": "Alexandria"}, {"formula": "Mg8PdZn3", "space_group": "P2", "share_of_atoms": 0.286, "formation_energy_eV_per_atom": -0.208, "structure_is_by_analogy": true}], "energy_above_that_mixture_meV_per_atom": 72}, "notes_on_the_results": {"notes": ["No lower state came from starting with parallel spins."]}, "run_times": {"relaxation_and_ground_state": ["The learned potential PET-MAD, first guess at the structure, which DFT may not use (7 atoms): 13 s on 4 vCPUs (AMD EPYC).", "r²SCAN single point, 5 runs (7 atoms): from 7 s (108 k-points, spin-polarised) to 11 s (256 k-points, spin-polarised, light settings) on 4 vCPUs (AMD EPYC), summing to 46 s.", "r²SCAN relaxation (7 atoms, 320 k-points, 5 steps): 15 s on 4 vCPUs (AMD EPYC).", "r²SCAN relaxation (7 atoms, 864 k-points, 4 steps): 10 s on 16 vCPUs (AMD EPYC).", "r²SCAN single point with band energies (7 atoms, 392 k-points, bands at 180 k-points): 12 s on 4 vCPUs (AMD EPYC).", "Together these used 8.4 vCPU-minutes."]}}